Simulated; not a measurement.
{"formula": "CaCO3", "space_group": "Pnma", "property": "point defect", "of": {"defect": "S on O's site", "site": ["O", "4c", 0.0972, 0.25, 0.5769]}, "method": {"name": "r²SCAN supercell at one k-point, searched from several starting structures in PBEsol, relaxed in VASP, given its energies by single points in our DFT code, corrected for its size, and set against HSE06's band edges", "program": "VASP 6.6.1 for the supercells' structures, with our DFT code for their energies, our DFT code for the band edges and the permittivity, and pydefect 0.10.1 for the correction", "known_error": "This sort of defect wasn't checked systematically, but donors' levels deeper than 0.1 eV were 0.4 eV from measured ones on average, and anion vacancies' 0.6 eV; formation energies were 0.5 eV off for Schottky and Frenkel pairs, nearly all in halides, and a like calculation of neutral oxygen vacancies was 0.8 eV off. All those tests but the oxygen vacancies' had VASP's energies for the supercells, and not our DFT code's. The cells weren't relaxed again in our DFT code, which would usually change the energies only slightly. A capture's relaxation and emission peak are more sensitive to that."}, "notes": ["The remaining notes are on the crystal's structure and ground state.", "The gap in r²SCAN is typically 20 to 30% too narrow, by our tests."], "caution": "Some of these results are doubtful; see the notes after them.", "values": {"host_band_gap_eV": 6.22, "stable_charges": [2, 1, 0], "further_charges_may_be_stable": true, "transition_levels": [{"charges": "+2/+1", "above_valence_band_eV": 1.04, "below_conduction_band_eV": 5.18}, {"charges": "+1/0", "above_valence_band_eV": 1.1, "below_conduction_band_eV": 5.12}], "formation_energy_with_fermi_level_at_valence_band_top_eV": {"+2": null, "+1": 0.23, "0": 1.33}, "formation_energy_with_fermi_level_in_mid_gap_eV": 1.33, "growth_for_these_energies": {"favours_the_defect": "most", "chemical_potentials_from_elements_at_0_K_eV": {"S": 0.0, "O": -2.42}, "in_equilibrium_with": ["elemental C", "elemental S", "solid CaS from the Materials Project"]}, "unpaired_electrons": {"+2": null, "+1": 1, "0": 0}, "capture_of_a_carrier": {"charge_before": 1, "captures": "electron", "zero_phonon_line_eV": 5.12, "relaxation_energy_eV": 1.15, "mean_phonon_energy_meV": 73, "huang_rhys_factor": 15.7, "classical_barrier_to_nonradiative_capture_eV": 3.43, "emission_peak_if_radiative_eV": 3.97, "emission_width_at_300_K_eV": 0.72}}, "structure": {"cell": {"a": 5.694, "b": 4.956, "c": 7.945}, "sites": [["Ca", "4c", 0.2404, 0.25, 0.0848], ["C", "4c", 0.0866, 0.25, 0.7377], ["O", "4c", 0.0972, 0.25, 0.5769], ["O", "8d", 0.0884, 0.0258, 0.8195]], "relaxed_in": "r²SCAN", "starting_structure": "a measured one from the Crystallography Open Database"}, "ground_state": {"method": "r²SCAN", "program": "our DFT code", "energy_above_hull_meV_per_atom": 0, "magnetic_order": "none"}, "notes_on_the_results": {"notes": ["Charges from +2 to −2 were calculated, in a supercell of 80 atoms whose images lie 9.9 Å apart. There, at one mean-value k-point, away from Γ, VASP relaxed 17 defect structures with PBEsol, and then, with r²SCAN, the best at each charge that the defect held. A relaxation stops, often at its first step in the second functional, once it is predicted to gain under 4 meV more in the first or 8 meV in the second, and that gain is counted. One that runs out of steps may have up to 50 meV left. The size correction (after Kumagai and Oba) uses a static permittivity of 6.9 to 12.1 by axis. Of two sites it is on the one that is lowest at a charge of 0, by 0.28 eV in PBEsol. Its other charges were started only there, and on another site its levels may differ.", "Aligned by the mean electrostatic potential, HSE06's valence-band top lies 0.87 eV below r²SCAN's, and its conduction-band bottom 0.48 eV above r²SCAN's, whose gap is 4.86 eV with the supercell's settings. Unless it is said below, a deep level stays put while those edges move, so its depth changes by that edge's shift.", "The formation energies and levels are from single points in our DFT code with r²SCAN, at the same k-point, on the structures that VASP relaxed: the perfect cell's and the defect's at charges of +2, +1, 0, −1 and −2. The elements' energies are our DFT code's too, as the chemical potentials are. The structures, the spins, the orbitals that decide which states count and the relaxation that follows a capture are VASP's. So are r²SCAN's own gap and band edges above, and the energy by which the perfect crystal traps a carrier, which therefore compares only roughly with the energies here.", "At a charge of 0, it has 1 C at 1.70 Å, where O had 1 C at 1.28 Å, and lies 0.3 Å off the site. At a charge of +1, with one unpaired electron and 50% of the atoms' spin on one S, it has 1 C at 1.72 Å, where O had 1 C at 1.28 Å, and lies 0.4 Å off the site. At a charge of +2, it has 1 O at 1.72 Å and 1 C at 1.78 Å, where O had 1 C at 1.28 Å, and lies 0.7 Å off the site, and 2 O atoms have moved 0.6 to 0.8 Å towards the defect's site. At a charge of −2, it has 1 C at 1.86 Å and 3 Ca at 2.62 to 2.71 Å, where O had 1 C at 1.28 Å and 3 Ca at 2.40 to 2.65 Å, and lies 0.5 Å off the site, and 2 C atoms have moved 0.6 to 0.7 Å off their sites.", "At a charge of +1 the defect can capture an electron from the conduction-band bottom, which frees 5.12 eV. The atoms then move, by 2.6 amu^½ Å in mass-weighted distance, and give 1.15 eV to phonons, so the emission peaks at 3.97 eV. Of that relaxation, 0.50 eV is the correction for the cell's size, mostly for the ions' polarisation beyond it. The motion and its forces are only those within the cell. By the forces that set off that motion, the phonons' mean energy is 73 meV, and so the Huang–Rhys factor is 16. That makes the band 0.68 eV wide at half its height in the cold, and 0.72 eV at 300 K. The two states' parabolas cross 3.4 eV up, which is the classical barrier to capture without light. Any error in HSE06's gap passes into these energies. Stiff modes rule the phonons' mean energy, so the Huang–Rhys factor is a lower bound. The electron is taken from its band's edge, though by this method it first traps itself in this crystal, by 1.18 eV, which would lower the zero-phonon line by as much. In our tests in GaN, this method's emission peaks were 0.15 to 0.9 eV too low.", "At a charge of −2, but for the move of the conduction-band bottom to HSE06's, electrons are bound hardly more deeply than in the perfect crystal, if at all, and may lie on the host. So that charge isn't counted. Whether a charge more negative than 0 is stable isn't known, since that turns on an energy that this method can't give.", "These numbers aren't settled, and are only for information. With the Fermi level at the valence-band top, the formation energy came out at 6.79 eV at a charge of −1 and 10.92 eV at −2. Counted from the valence-band top, the runs put the level (0/−2) at 4.80 eV.", "O₂ is taken as no richer than at 1000 K and 1 bar, and all else is at 0 K. With the Fermi level near enough to the valence-band top its energy is below zero, so it would form until it had pushed the Fermi level back. The supercell's shape and volume were held, and the strain around this S reaches its images, so the formation energies may be too high or too low.", "The charge +1 is stable by only 0.03 eV, which is within this method's error, so it may not be stable at all. An electron that might trap itself beside it wasn't sought. Only the nearest neighbours are listed, so longer bonds may be left out. HSE06 often makes so wide a gap too narrow, by a few tenths of an eV or, in the widest, by over 2 eV, so levels may lie further from one edge or both than is given, and one just inside the true gap may be missed. The edges' error also passes into the formation energies of charged states, and of those with a shallow or localised carrier.", "With two or more holes, this defect may have a lower structure than the search found, since the atoms around it can then bond or move in more ways than were tried. So the values that this is likeliest to change aren't given, and the others are for the structures that were found."]}, "run_times": {"this_property": ["Our DFT code, r²SCAN single point (20 atoms, 54 k-points): 15 s on 4 vCPUs (Intel Xeon).", "Our DFT code, HSE06 single point with band energies (20 atoms, 24 k-points, bands at 1 k-point): 47 s on 16 vCPUs (Intel Xeon).", "Our DFT code, r²SCAN single point with band energies (20 atoms, 90 k-points, bands at 4 k-points): 27 s on 4 vCPUs (Intel Xeon).", "Our DFT code, r²SCAN DFPT Γ-point phonons, permittivity and Born charges with their ground state (20 atoms, 54 k-points, further k-points of its own for the field's response): 48 s on 16 vCPUs (Intel Xeon).", "pydefect, finite-size charge corrections, 18 runs: 2 to 4 s each on 4 vCPUs, summing to 47 s.", "Our DFT code, r²SCAN single point, 6 runs (80 atoms, 1 k-point): from 26 s (charged cell) to 62 s (spin-polarised, charged cell) on 4 vCPUs (Intel Xeon), summing to 4.0 min.", "Its runs, timed or not, include those on the perfect crystal, and any on an element, but not those behind its hull of competing phases."]}}